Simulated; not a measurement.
{"formula": "MgHgSe2", "space_group": "I-42d", "property": "band gap", "method": {"name": "HSE06, without phonons or spin–orbit coupling, but for the values that name the coupling", "program": "dft", "known_error": "In our tests on 150 semiconductors to which it gave 1 to 4 eV, HSE06 missed the measured gap by 0.3 eV on average, and was up to about 1 eV too narrow in ionic ones."}, "notes": ["The change that spin–orbit coupling makes to the gap is from HSE06 made self-consistent with it.", "In our tests on 16 gaps under 4 eV, HSE06 with the coupling was 0.2 eV narrower than measured on average, and it can be 1 eV narrower in an ionic crystal."], "structure": {"cell": {"a": 6.01, "c": 12.147}, "sites": [["Mg", "4a", 0, 0, 0], ["Hg", "4b", 0, 0, 0.5], ["Se", "8d", 0.2347, 0.25, 0.125]], "relaxed_in": "r²SCAN+rVV10", "starting_structure": "a calculated one from the Alexandria database"}, "values": {"band_gap_eV": 1.69, "gap_type": "direct", "valence_top_at": "Γ", "conduction_bottom_at": "Γ", "least_direct_gap_eV": 1.69, "band_gap_with_spin_orbit_eV": 1.58, "least_direct_gap_with_spin_orbit_eV": 1.58}, "ground_state": {"method": "r²SCAN+rVV10", "program": "dft", "energy_above_hull_meV_per_atom": 36, "band_gap_eV": 1.21, "band_gap_with_spin_orbit_eV": 1.12, "magnetic_order": "none"}, "run_times": {"this_property": ["HSE06 single point with band energies (8 atoms, 75 k-points, bands at 3 k-points): 26 s on 16 vCPUs (AMD EPYC).", "HSE06 single point (8 atoms, 16 k-points): 7 s on 16 vCPUs (AMD EPYC).", "HSE06+SOC single point (8 atoms, 16 k-points): 47 s on 16 vCPUs (AMD EPYC).", "Together these used 21 vCPU-minutes."]}}